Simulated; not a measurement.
{"formula": "IrAgBi6", "space_group": "C2/m", "property": "Bader charges", "method": {"name": "r²SCAN+rVV10, with Bader's analysis of the density", "program": "our DFT code", "known_error": "In our tests on over 100 crystals, our DFT code's and VASP's mean charges of an element differed by 0.01 e in the median, and by about 0.3 e at most, in perchlorates, where our DFT code's match a calculation with all the electrons."}, "notes": ["Sites are numbered by element in the order of the structure's list, and are given only where an element's atoms differ by 0.05 e or more.", "A Bader charge is not an oxidation state: in a salt it's usually smaller, and in an alloy it also counts how the atoms share the space.", "Our own script averages the atoms' charges, and gives any maximum of the density on a bond between two like atoms of a non-metal or metalloid to those atoms.", "Electrons between the atoms, as in an electride, count as an atom's unless the density has a maximum there.", "The values leave out spin–orbit coupling."], "structure": {"cell": {"a": 13.911, "b": 9.791, "c": 9.912, "beta": 134.11}, "sites": [["Ir", "4e", 0.25, 0.25, 0], ["Ag", "4f", 0.25, 0.25, 0.5], ["Bi", "4i", 0.1397, 0, 0.2988], ["Bi", "4i", 0.1748, 0, 0.0234], ["Bi", "8j", 0.0075, 0.3426, 0.8495], ["Bi", "8j", 0.1549, 0.1593, 0.665]], "relaxed_in": "r²SCAN+rVV10", "starting_structure": "a calculated one from the Alexandria database"}, "values": {"mean_charges_e": {"Ir": -0.84, "Ag": -0.22, "Bi": 0.18}, "charges_of_unlike_sites_e": {"Bi1": 0.04, "Bi2": 0.32, "Bi3": 0.17, "Bi4": 0.18}, "mean_basin_volumes_Å3": {"Ir": 24.1, "Ag": 22.2, "Bi": 32.2}}, "ground_state": {"method": "r²SCAN+rVV10", "program": "our DFT code", "energy_above_hull_meV_per_atom": 112, "magnetic_order": "none"}, "run_times": {"this_property": ["Our DFT code, r²SCAN+rVV10 single point with Bader charges (16 atoms, 192 k-points): 43 s on 16 vCPUs (Intel Xeon)."]}}